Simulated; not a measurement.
{"formula": "LiBeP", "space_group": "P4/nmm", "property": "surface energy and band edges", "of": {"face": "(1 0 1)", "termination": "Li, with Be at 0.45 Å beneath it as cut"}, "method": {"name": "r²SCAN on a slab, with HSE06 for the band edges that are marked so", "program": "dft", "known_error": "In our tests on ten faces, ionisation energies were on average 0.4 eV off in HSE06 and 0.8 in r²SCAN, and up to 1.1 and 1.7 too low (MgO), and seven faces' affinities 0.3 and 0.4 eV off on average, and up to 0.9 and 1.2; the surface energy is untested."}, "notes": ["The cut breaks 15.8 Li–P (2.68 Å) and 7.9 Be–P (2.23 Å) bonds per nm², for the two new faces together.", "The slab is bare and stoichiometric. A learned potential (PET-OMat) chose its cut and starting positions, from which r²SCAN relaxed it, with its middle held. A reconstruction may have been missed.", "The remaining notes are on the crystal's structure and ground state.", "The gap in r²SCAN is typically 20 to 30% too narrow, by our tests."], "values": {"surface_energy_J_per_m2": 0.58, "ionisation_energy_eV": 3.54, "electron_affinity_eV": 2.02, "ionisation_energy_hse06_eV": 3.76, "electron_affinity_hse06_eV": 2.0, "gap_at_face_eV": 1.52, "tensile_surface_stress_averaged_over_directions_N_per_m": 0.6, "outer_atoms_move_out_from_slab_middle_A": {"Li": -0.28}}, "structure": {"origin_choice": 2, "cell": {"a": 3.608, "c": 6.003}, "sites": [["Li", "2c", 0.25, 0.25, 0.3535], ["Be", "2a", 0.75, 0.25, 0], ["P", "2c", 0.25, 0.25, 0.783]], "relaxed_in": "r²SCAN", "starting_structure": "a measured one from the Crystallography Open Database", "slab": {"atoms": 42, "thickness_A": 21.6, "surface_cell": {"a": 3.61, "b": 7.0, "gamma": 90.0}}}, "ground_state": {"method": "r²SCAN", "program": "dft", "energy_above_hull_meV_per_atom": 0, "magnetic_order": "none"}, "run_times": {"this_property": ["The learned potential PET-OMat, first guess at the structure, which DFT may not use (6 atoms): 6 s on 4 vCPUs (AMD EPYC).", "The learned potential PET-OMat, screening and relaxations of candidate slabs, 3 runs (at most 128 atoms): from 35 s (1 face) to 2.5 min (12 faces) on 16 vCPUs, summing to 3.8 min.", "r²SCAN relaxation in a fixed cell (18 atoms, 25 k-points, cell with vacuum, 3 steps): 15 s on 4 vCPUs (Intel Xeon Platinum 8259CL).", "r²SCAN single point, 2 runs: 3 s (6 atoms, 144 k-points) and 8 s (18 atoms, 36 k-points, cell with vacuum) on 4 vCPUs (Intel Xeon 6975P-C).", "r²SCAN relaxation in a fixed cell, 7 runs (cell with vacuum): from 5 s (24 atoms, 15 k-points, 5 steps) to 41 s (48 atoms, 10 k-points, 5 steps) on 16 vCPUs, summing to 1.8 min.", "r²SCAN single point, 11 runs: from 6 s (6 atoms, 168 k-points) to 60 s (48 atoms, 10 k-points, cell with vacuum) on 4 vCPUs (Intel Xeon), summing to 3.7 min.", "r²SCAN single point, 4 runs (cell with vacuum): from 11 s (48 atoms, 12 k-points) to 37 s (72 atoms, 24 k-points) on 16 vCPUs (Intel Xeon), summing to 85 s.", "r²SCAN single point with band energies, 4 runs (cell with vacuum): from 9 s (24 atoms, 36 k-points, bands at 23 k-points) to 93 s (72 atoms, 24 k-points, bands at 21 k-points) on 16 vCPUs (Intel Xeon), summing to 2.5 min.", "r²SCAN single point with band energies, 2 runs (6 atoms, bands at 1 k-point): 6 s (128 k-points) and 6 s (108 k-points) on 4 vCPUs (Intel Xeon).", "HSE06 single point with band energies (6 atoms, 128 k-points, bands at 3 k-points): 13 s on 16 vCPUs (AMD EPYC).", "HSE06 single point, 4 runs (cell with vacuum): from 15 s (18 atoms, 16 k-points) to 2.1 min (48 atoms, 10 k-points) on 16 vCPUs (Intel Xeon), summing to 3.1 min.", "Together these used 3.7 vCPU-hours.", "These runs were for 4 cuts of its faces together."]}}